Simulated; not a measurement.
{"material": "amorphous Ta₂O₅", "defect": "Co in place of Ta", "method": "These results are calculated by density functional theory, in the hybrid HSE06 unless a key names another functional. The film is modelled by 6 periodic cells, with no surface, which were chosen from 8 for a low energy and a wide gap. First the learned potential PET-MAD-S 1.6 quenched them from the melt at about 70 K/ps, with springs to keep hot anions from pairing. r²SCAN then aged each by keeping whichever of over 100 local disturbances lowered it, and r²SCAN+rVV10 relaxed it to zero stress. Plain r²SCAN then relaxed its atoms once more. Each site is a random Ta atom of a cell. The film only relaxes about the defect, and isn't melted or annealed with it, so an impurity that was there during growth may be bonded otherwise. Our plane-wave PAW DFT code relaxed each charge at fixed volume and spin, first in r²SCAN (500 eV) from distorted starts and from the neighbouring charges' structures, and then in HSE06 (450 eV) from the best of those, at Γ. Spin–orbit coupling and zero-point motion are left out. Charged cells have Kumagai and Oba's correction, and vertical levels that of Gake et al., both in our own code, with the film's dielectric constants from perturbation theory in r²SCAN, at Γ in one to three of its cells.", "known_error": "In our tests, mostly on vacancies, H and main-group guests in oxides and nitrides, a site's thermodynamic level in HSE06 moved by 0.05 eV in VASP at the same structures (root mean square), by 0.2 in a cell four times as large, and by 0.2 with 60% more starts, which moved a mean of six sites by 0.1. Most hardly moved, and a few by 1 eV or more. Those starts moved HSE06's vertical levels by 0.4 eV, and formation energies in both HSE06 and r²SCAN by 0.2, apart from two sites in Si₃N₄. Where we compared them, HSE06's gaps of such cells lay from about 1.5 eV under measured ones (SiO₂ and AlN) to about 1 over (Nb₂O₅), so whether a level near an edge is in a real film's gap isn't settled.", "check_against_measurements": "In HSE06, eleven vertical levels in amorphous oxides were 0.9 eV from measured absorption, photoemission and detrapping energies (root mean square), which misses our bar of 0.6, though an absorption also has the attraction that these leave out. The error in a change was 1.2 eV, against 2.1 for predicting none. HSE06's thermodynamic levels in two silicate glasses failed against redox potentials in melts: under 80% of pairs were in order, and changes were worse than predicting none. A melt compensates each charge and these cells don't, and the errors follow the defect's charge, by about 1 eV for each unit.", "definitions": "A level is the Fermi level at which two relaxed charges are equal in energy, whatever barrier lies between them. A vertical level keeps the atoms of its first charge, and has no attraction between electron and hole. Each method's edges are its own highest filled and lowest empty levels of the same cell with nothing added. They can be tail states, and they and the film's own traps can lie on the miscoordinated atoms that a fast quench leaves. U is the level at which a charge gains an electron less that at which it loses one. It is given only at sites where every carrier is on or beside the defect, and the spin on the Co changes in both steps with no bond between anions made or broken, so its mean needn't be the difference of the mean levels. A carrier counts as spread if under about half of it lies in a sphere of 15 atoms' volume. So small a cell can't hold a shallow, hydrogen-like state. A state with no unpaired electron is spin-restricted. Each method has its own state of each charge, which is the lowest that it found, except that one with a spread carrier has to be 0.7 eV lower to count, and one with a carrier trapped elsewhere 0.5 eV. Charges that weren't tried can be lower, as the film itself can trap further carriers. A bond is any contact within 0.45 Å of the covalent radii's sum that no third atom bridges at over 80°. Formation energies have the Fermi level at the method's own valence edge, and exchange atoms with fcc Co and bcc Ta. They leave out what the glass itself gained, where undoing the defect shows a gain. If the Co held all the change, its formal valence would be the charge plus 5. An atom's spin or share is that in its Voronoi cell.", "charges_tried": ["0", "−1", "−2", "−3", "−4"], "site": "3 of 6", "place_angstrom": [1.26, 9.54, 5.57], "bonds_of_the_Ta_that_was_there_in_r2scan": "O at 1.84, O at 1.85, O at 1.95, O at 2.02, O at 2.03 Å", "the_host_cells_atoms_by_number_of_bonds_in_r2scan": {"O": {"2": 53, "3": 22}, "Ta": {"5": 11, "6": 16, "7": 3}}, "structure_before_relaxing_made_from_the_r2scan_host": {"lattice_angstrom": [[11.624, -0.407, 0.183], [-0.397, 11.579, -0.076], [0.184, -0.077, 10.814]], "positions_angstrom": {"O1": [2.91, 5.74, 5.23], "O2": [9.47, 3.87, 9.41], "O3": [9.46, 6.57, 5.04], "O4": [4.05, 11.35, 11.11], "O5": [1.87, 8.79, 4.01], "O6": [4.8, 4.68, 3.79], "O7": [8.58, 9.22, 6.25], "O8": [9.9, 10.97, 2.96], "O9": [0.18, 5.49, 5.6], "O10": [2.19, 9.93, 1.69], "O11": [-0.23, 8.32, 6.18], "O12": [9.39, 3.57, 1.46], "O13": [-0.16, 4.14, 3.32], "O14": [2.23, 11.22, 5.72], "O15": [3.24, 1.93, 1.43], "O16": [4.48, 6.99, 6.96], "O17": [4.44, 8.81, 9.88], "O18": [5.48, 8.97, 5.09], "O19": [1.56, 3.87, 1.14], "O20": [4.92, 6.21, 9.63], "O21": [5.24, 0.93, 8.6], "O22": [9.74, 9.31, 0.92], "O23": [8.48, 1.84, 3.33], "O24": [10.16, 2.31, 7.24], "O25": [7.59, 8.34, 3.46], "O26": [4.18, 1.59, 3.75], "O27": [10.09, -0.37, 7.92], "O28": [4.41, 3.44, 9.27], "O29": [1.49, 6.33, 2.96], "O30": [11.2, 1.51, 1.53], "O31": [-0.09, 6.08, 8.19], "O32": [5.13, 4.33, 6.66], "O33": [-0.27, 8.4, 2.58], "O34": [5.94, 2.55, 2.35], "O35": [7.23, 10.84, 2.43], "O36": [6.73, 3.68, 8.77], "O37": [1.76, 13.21, -1.05], "O38": [2.32, 7.27, 9.05], "O39": [6.88, 7.98, 7.79], "O40": [6.9, 8.16, 10.64], "O41": [7.65, 4.67, 3.51], "O42": [7.25, 4.02, 0.59], "O43": [9.58, 0.05, 10.85], "O44": [4.47, 10.83, 3.06], "O45": [11.07, 4.9, 0.4], "O46": [9.02, 6.4, 2.07], "O47": [0.69, 7.58, 11.17], "O48": [9.08, 4.74, 6.98], "O49": [2.39, 8.75, 6.8], "O50": [6.99, 10.84, 4.9], "O51": [8.37, 1.56, 9.04], "O52": [4.29, 4.05, 0.85], "O53": [3.9, 2.04, 6.41], "O54": [9.53, 7.35, 7.84], "O55": [-0.35, 10.74, 5.89], "O56": [5.95, 5.96, 11.87], "O57": [0.88, 0.93, 7.91], "O58": [3.18, -1.08, 8.9], "O59": [7.08, 11.04, 7.51], "O60": [3.07, 7.34, 1.13], "O61": [5.25, 8.53, 2.11], "O62": [0.72, -0.31, 0.19], "O63": [7.61, 5.75, 9.79], "O64": [0.04, 9.92, 8.49], "O65": [0.96, 2.04, 5.49], "O66": [4.92, 9.73, 7.63], "O67": [6.52, 6.42, 5.03], "O68": [2.02, 0.41, 3.39], "O69": [6.92, -0.78, 10.13], "O70": [1.96, 4.55, 9.61], "O71": [7.03, 2.34, 6.74], "O72": [9.84, 0.5, 5.37], "O73": [8.9, 9.35, 9.11], "O74": [9.72, 6.78, 10.38], "O75": [2.49, 3.43, 3.85], "Ta76": [10.29, 7.63, 1.27], "Ta77": [10.3, 11.22, 1.13], "Ta78": [0.98, 6.12, 9.67], "Ta79": [8.75, 0.09, 3.91], "Ta80": [5.81, 4.73, 10.26], "Ta81": [4.82, 5.68, 5.52], "Ta82": [10.14, 9.24, 7.38], "Ta83": [10.43, 6.03, 6.7], "Ta84": [11.37, 3.35, 1.74], "Ta85": [1.44, 5.05, 4.26], "Ta86": [9.15, 4.9, 10.83], "Ta87": [5.32, 2.56, 7.62], "Ta88": [5.12, -0.74, 9.55], "Ta89": [1.64, 8.18, 2.1], "Ta90": [2.95, 3.08, 10.59], "Ta91": [7.98, 7.63, 9.27], "Ta92": [4.91, 7.6, 0.51], "Ta93": [6.03, 9.7, 3.36], "Ta94": [8.53, -0.27, 9.2], "Ta95": [7.65, 3.27, 2.39], "Ta96": [1.54, -0.26, 9.19], "Ta97": [6.67, 9.5, 6.53], "Ta98": [4.18, 3.25, 2.73], "Ta99": [2.67, 1.37, 5.02], "Ta100": [3.47, 0.06, 2.2], "Ta101": [11.16, 0.83, 6.7], "Ta102": [8.04, 6.6, 3.88], "Ta103": [8.47, 3.08, 7.84], "Ta104": [3.69, 8.22, 8.07], "Co105": [1.26, 9.54, 5.57]}}, "gap_in_hse06_ev": 4.79, "gap_in_r2scan_ev": 3.71, "levels": [{"charges": "0/−1", "above_valence_edge_in_hse06_ev": 0.84, "below_conduction_edge_in_hse06_ev": 3.95, "above_valence_edge_in_r2scan_ev": 0.73}, {"charges": "−1/−2", "above_valence_edge_in_hse06_ev": 1.28, "below_conduction_edge_in_hse06_ev": 3.51, "above_valence_edge_in_r2scan_ev": 1.01, "notes_on_hse06": ["Here the spin changes on the atoms beside the Co, and hardly on the Co itself."]}, {"charges": "−2/−3", "above_valence_edge_in_hse06_ev": 2.48, "below_conduction_edge_in_hse06_ev": 2.31, "above_valence_edge_in_r2scan_ev": 2.1}, {"charges": "−3/−4", "above_valence_edge_in_hse06_ev": 5.22, "below_conduction_edge_in_hse06_ev": -0.42, "above_valence_edge_in_r2scan_ev": 4.63, "notes_on_hse06": ["Here it lies above the conduction edge, so charge −4 is at best metastable.", "Here a carrier lies mainly on the film's atoms beyond the defect's first neighbours at charge −4, in a trap that the film has anyway or that the defect made."]}], "vertical_levels": [{"from_charge": "0", "to_charge": "−1", "above_valence_edge_in_hse06_ev": 3.19, "below_conduction_edge_in_hse06_ev": 1.6}, {"from_charge": "−1", "to_charge": "−2", "above_valence_edge_in_hse06_ev": 2.71, "below_conduction_edge_in_hse06_ev": 2.09}, {"from_charge": "−2", "to_charge": "−3", "above_valence_edge_in_hse06_ev": 3.66, "below_conduction_edge_in_hse06_ev": 1.13}, {"from_charge": "−3", "to_charge": "−2", "above_valence_edge_in_hse06_ev": 1.47, "below_conduction_edge_in_hse06_ev": 3.32}], "states_in_hse06": [{"charge": "0", "unpaired_electrons": 2, "carriers": "on or beside the defect", "lowest_of_the_charges_tried_at_fermi_levels": "below 0.84 eV", "formation_energy_in_r2scan_ev": 9.52, "bonds_of_the_added_Co": "O at 1.58, O at 1.77, O at 1.80, O at 1.84, O at 1.87 Å", "atoms_with_most_spin": [{"atom": "O5", "spin": 0.97, "from_the_added_atom_angstrom": 1.6, "bonds": "Co at 1.58 Å"}, {"atom": "Co105", "spin": 0.94}], "other_minima": [{"uncorrected_energy_over_this_in_hse06_ev": 0.07, "unpaired_electrons": 4}, {"uncorrected_energy_over_this_in_hse06_ev": 0.34, "unpaired_electrons": 4}, {"uncorrected_energy_over_this_in_hse06_ev": 0.41, "unpaired_electrons": 2}], "unpaired_electrons_tried_in_either_method": [0, 2, 4], "starts": {"HSE06": 6, "r²SCAN": 19}, "largest_force_ev_per_angstrom": 0.026, "relaxed_positions_of_atoms_that_moved_over_0.15_angstrom": {"O1": [2.93, 5.54, 5.44], "O4": [3.95, 11.24, 11.12], "O5": [1.14, 9.4, 4.34], "O9": [0.19, 5.64, 5.51], "O10": [2.29, 9.81, 1.87], "O11": [-0.28, 8.4, 6.31], "O13": [-0.06, 4.6, 3.14], "O14": [2.14, 11.14, 5.95], "O19": [1.49, 3.78, 0.98], "O22": [9.86, 9.31, 1.01], "O25": [7.5, 8.26, 3.36], "O26": [4.06, 1.68, 3.8], "O29": [2.0, 6.82, 3.21], "O30": [11.14, 1.55, 1.67], "O33": [-0.12, 8.12, 2.48], "O38": [2.32, 7.26, 8.88], "O44": [4.57, 10.96, 3.05], "O47": [0.71, 7.61, 10.98], "O49": [2.32, 8.71, 6.56], "O60": [3.04, 7.2, 0.79], "O61": [5.1, 8.59, 2.01], "O68": [2.09, 0.29, 3.49], "O75": [2.42, 3.79, 3.51], "Ta85": [1.55, 5.33, 4.21], "Ta89": [1.71, 8.08, 1.77], "Ta99": [2.68, 1.16, 5.18], "Ta104": [3.55, 8.35, 7.85], "Co105": [1.0, 9.69, 5.88]}}, {"charge": "−1", "unpaired_electrons": 5, "carriers": "on or beside the defect", "lowest_of_the_charges_tried_at_fermi_levels": "above 0.84 eV and below 1.28 eV", "formation_energy_in_r2scan_ev": 10.25, "correction_included_in_hse06_ev": 0.17, "bonds_of_the_added_Co": "O at 1.78, O at 1.90, O at 1.90, O at 1.96, O at 2.13 Å", "atoms_with_most_spin": [{"atom": "Co105", "spin": 3.23}, {"atom": "O5", "spin": 0.96, "from_the_added_atom_angstrom": 1.9, "bonds": "Co at 1.90, Ta at 2.08 Å"}, {"atom": "O49", "spin": 0.26, "from_the_added_atom_angstrom": 1.8, "bonds": "Co at 1.78, Ta at 1.83 Å"}, {"atom": "O55", "spin": 0.18, "from_the_added_atom_angstrom": 1.9, "bonds": "Co at 1.90, Ta at 2.03, Ta at 2.18 Å"}], "other_minima": [{"uncorrected_energy_over_this_in_hse06_ev": 0.42, "unpaired_electrons": 3}], "unpaired_electrons_tried_in_either_method": [1, 3, 5], "starts": {"HSE06": 2, "r²SCAN": 19}, "largest_force_ev_per_angstrom": 0.038, "relaxed_positions_of_atoms_that_moved_over_0.15_angstrom": {"O1": [2.89, 5.61, 5.35], "O29": [1.61, 6.43, 3.08], "Ta104": [3.56, 8.35, 7.96]}}, {"charge": "−2", "unpaired_electrons": 4, "carriers": "on or beside the defect", "lowest_of_the_charges_tried_at_fermi_levels": "above 1.28 eV and below 2.48 eV", "formation_energy_in_r2scan_ev": 11.26, "correction_included_in_hse06_ev": 0.43, "bonds_of_the_added_Co": "O at 1.82, O at 1.86, O at 1.96, O at 1.98, O at 2.12 Å", "atoms_with_most_spin": [{"atom": "Co105", "spin": 3.21}, {"atom": "O5", "spin": 0.23, "from_the_added_atom_angstrom": 1.8, "bonds": "Co at 1.82, Ta at 1.86 Å"}, {"atom": "O55", "spin": 0.14, "from_the_added_atom_angstrom": 2.0, "bonds": "Co at 1.96, Ta at 2.01, Ta at 2.16 Å"}, {"atom": "O49", "spin": 0.14, "from_the_added_atom_angstrom": 1.9, "bonds": "Ta at 1.78, Co at 1.86 Å"}], "other_minima": [{"uncorrected_energy_over_this_in_hse06_ev": 0.49, "unpaired_electrons": 2}], "unpaired_electrons_tried_in_either_method": [0, 2, 4], "starts": {"HSE06": 2, "r²SCAN": 15}, "largest_force_ev_per_angstrom": 0.036, "relaxed_positions_of_atoms_that_moved_over_0.15_angstrom": {"O60": [3.11, 7.44, 1.25], "Ta89": [1.67, 8.27, 2.28], "Ta104": [3.55, 8.33, 7.96]}}, {"charge": "−3", "unpaired_electrons": 3, "carriers": "on or beside the defect", "lowest_of_the_charges_tried_at_fermi_levels": "above 2.48 eV", "formation_energy_in_r2scan_ev": 13.36, "correction_included_in_hse06_ev": 0.81, "bonds_of_the_added_Co": "O at 1.92, O at 1.98, O at 2.02, O at 2.07, O at 2.31 Å", "atoms_with_most_spin": [{"atom": "Co105", "spin": 2.75}], "unpaired_electrons_tried_in_either_method": [1, 3], "starts": {"HSE06": 1, "r²SCAN": 12}, "largest_force_ev_per_angstrom": 0.024, "relaxed_positions_of_atoms_that_moved_over_0.15_angstrom": {"O1": [2.89, 5.58, 5.28], "O5": [2.23, 8.66, 4.06], "O14": [2.4, 11.35, 5.79], "O22": [9.89, 9.26, 0.93], "O38": [2.42, 7.13, 9.04], "O47": [0.66, 7.53, 10.99], "O53": [3.98, 2.18, 6.42], "O60": [3.15, 7.4, 1.26], "Ta76": [10.43, 7.56, 1.25], "Ta89": [1.8, 8.24, 2.39], "Co105": [1.33, 9.71, 5.54]}}, {"charge": "−4", "unpaired_electrons": 4, "carriers": "some trapped elsewhere in the film", "formation_energy_in_r2scan_ev": 17.99, "correction_included_in_hse06_ev": 1.42, "bonds_of_the_added_Co": "O at 1.92, O at 1.97, O at 2.04, O at 2.08, O at 2.28 Å", "atoms_with_most_spin": [{"atom": "Co105", "spin": 2.75}, {"atom": "Ta87", "spin": 0.49, "from_the_added_atom_angstrom": 6.1, "bonds": "O at 1.92, O at 1.98, O at 2.00, O at 2.05, O at 2.11, O at 2.12 Å"}], "other_minima": [{"uncorrected_energy_over_this_in_hse06_ev": 0.0, "unpaired_electrons": 2}, {"uncorrected_energy_over_this_in_hse06_ev": 1.2, "unpaired_electrons": 0, "carriers": "on or beside the defect"}], "unpaired_electrons_tried_in_either_method": [0, 2, 4], "starts": {"HSE06": 3, "r²SCAN": 14}, "largest_force_ev_per_angstrom": 0.027, "relaxed_positions_of_atoms_that_moved_over_0.15_angstrom": {"O5": [2.23, 8.63, 4.08], "O14": [2.39, 11.32, 5.74], "O22": [9.89, 9.26, 0.95], "O32": [5.28, 4.39, 6.6], "O38": [2.42, 7.11, 9.05], "O47": [0.67, 7.54, 10.99], "O60": [3.16, 7.4, 1.28], "Ta76": [10.44, 7.56, 1.24], "Ta89": [1.8, 8.23, 2.4]}}]}